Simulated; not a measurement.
{"material": "monolayer MoSi₂N₄ on Sn(101)", "family": "contacts to monolayer semiconductors", "design": {"channel": "MoSi2N4", "contact": "Sn", "face": "(101)"}, "system": "monolayer MoSi₂N₄ on Sn(101)", "channel": "MoSi₂N₄", "contact": "Sn", "contact_structure": "white tin", "contact_face": "(101)", "method": "One unstrained sheet on a slab of the contact, relaxed in r²SCAN+rVV10 by our DFT code, with 0.1 eV of Gaussian smearing, from a structure that the learned potential PET-MAD had chosen and relaxed. The free sheet's HSE06 band edges, with spin–orbit shifts from r²SCAN in VASP, are placed by the electrostatic potential at the sheet's innermost atoms. The values are the cells' weighted mean.", "check_against_measurements": {"summary": "Against published spectra of 18 monolayers on clean conductors (such as those of Bruix et al.), hole barriers were 0.20 eV off (root mean square, and 0.64 at worst), and the change from one channel to another 0.13 eV off, while three monolayer transistors' electron barriers (Xing et al. and Liu et al.) were 0.16 to 0.63 eV under the calculated ones. The change from one contact to another is much less sure: in those spectra it was 0.23 eV off, no better than predicting no change (0.20), and in devices, mostly of thicker flakes that were calculated as one sheet, it was 0.34 eV off against 0.42, a gain that rests on one laboratory's series, with only 5 of 14 large calculated changes measured at half their size or more. One more measured contact gave no result, as its relaxation didn't settle. A later comparison, with one spectrum each of MoSSe, WSSe, PtTe₂, phosphorene, arsenene and PbI₂ (such as that of Sakano et al.), was worse: their hole barriers were 0.38 eV off (0.73 for phosphorene), and a change of channel 0.41 eV, against 0.73 for predicting none. Beyond those, only the dichalcogenides of Mo and W, PtSe₂, InSe and GaSe were compared. The other properties, the metallic compounds and most of the other contacts weren't.", "properties": {"electron barrier": {"bar": "missed, with an error of 0.23 eV in a change of contact in spectra, against 0.20 for predicting no change, though it met the bar in devices and, over all the spectra, for a change of channel", "least_change_taken_as_resolved": "0.45 eV"}, "hole barrier": {"bar": "missed, with an error of 0.23 eV in a change of contact in spectra, against 0.20 for predicting no change, though it met the bar in devices and, over all the spectra, for a change of channel", "least_change_taken_as_resolved": "0.45 eV"}}, "failed": {"a barrier's change between two contacts, against spectra": "an error in a change of 0.23 eV, against a bar of 0.40 and 0.20 for predicting no change, though it beat that against devices"}}, "limits": "This is an ideal, clean and static contact to an undoped sheet, unlike a metal that is evaporated straight onto one. The free sheet's edges are moved rigidly, which leaves out the contact's screening of the gap and the mixing of their states. Barriers read from transistors can be far lower. Only pure Fe, Co and Ni have spin, and no charge density wave is looked for, though a contact's free top layer can relax into one. The sheet can shift one thin slab's work function by up to about 0.3 eV.", "definitions": "The electron barrier is the sheet's conduction edge less the Fermi level, and the hole barrier the Fermi level less its valence edge. The spacing is between the two facing planes of atoms. The work of separation parts the two without letting either relax.", "free_sheet": {"structure": "MoSi₂N₄ type (α₁)", "lattice_A": [2.889, 2.889], "ionisation_energy_eV": 5.873, "electron_affinity_eV": 3.496}, "values": {"electron_barrier_eV": 0.454, "hole_barrier_eV": 1.923, "work_function_of_slab_underside_eV": 4.258, "vacuum_level_change_on_adding_sheet_eV": -0.316, "rigid_work_of_separation_J_per_m2": 0.294, "spacing_between_outer_planes_A": 3.424}, "cells": [{"contact_thickness": "8 planes", "contact_strains": [0.0026, -0.0126], "area_A2": 57.84, "weight": 0.5, "values": {"electron_barrier_eV": 0.447, "hole_barrier_eV": 1.93, "work_function_of_slab_underside_eV": 4.254, "vacuum_level_change_on_adding_sheet_eV": -0.318, "rigid_work_of_separation_J_per_m2": 0.299, "spacing_between_outer_planes_A": 3.438}, "largest_force_eV_per_A": 0.027, "structure_from_learned_potential": {"cell_A": [[-5.779, 0.0, 0.0], [2.889, -10.009, 0.0], [0.0, 0.0, 33.169]], "symbols": ["Mo", "N", "Si", "N", "N", "Si", "N", "Mo", "N", "Si", "N", "N", "Si", "N", "Mo", "N", "Si", "N", "N", "Si", "N", "Mo", "N", "Si", "N", "N", "Si", "N", "Mo", "N", "Si", "N", "N", "Si", "N", "Mo", "N", "Si", "N", "N", "Si", "N", "Mo", "N", "Si", "N", "N", "Si", "N", "Mo", "N", "Si", "N", "N", "Si", "N", "Sn", "Sn", "Sn", "Sn", "Sn", "Sn", "Sn", "Sn", "Sn", "Sn", "Sn", "Sn", "Sn", "Sn", "Sn", "Sn", "Sn", "Sn", "Sn", "Sn", "Sn", "Sn", "Sn", "Sn"], "positions_A": [[-4.302, -11.391, 22.67], [-4.303, -9.722, 23.929], [-4.302, -9.724, 25.664], [-2.857, -10.557, 26.169], [-4.302, -9.722, 21.405], [-4.302, -9.721, 19.676], [-2.856, -10.558, 19.173], [-5.746, -8.889, 22.668], [-5.747, -7.221, 23.928], [-5.747, -7.221, 25.663], [-4.302, -8.055, 26.168], [-5.747, -7.22, 21.402], [-5.745, -7.221, 19.671], [-4.299, -8.054, 19.169], [-7.191, -6.388, 22.668], [-7.192, -4.719, 23.929], [-7.191, -4.72, 25.664], [-5.746, -5.553, 26.168], [-7.191, -4.718, 21.406], [-7.191, -4.717, 19.68], [-5.745, -5.55, 19.171], [-1.412, -11.391, 22.67], [-1.413, -9.722, 23.929], [-1.413, -9.724, 25.664], [0.032, -10.557, 26.169], [-1.413, -9.723, 21.405], [-1.41, -9.721, 19.676], [0.034, -10.556, 19.169], [-2.857, -8.889, 22.668], [-2.858, -7.221, 23.928], [-2.857, -7.221, 25.663], [-1.412, -8.055, 26.168], [-2.858, -7.22, 21.403], [-2.856, -7.219, 19.674], [-1.412, -8.054, 19.169], [-4.302, -6.388, 22.668], [-4.303, -4.719, 23.929], [-4.302, -4.72, 25.664], [-2.857, -5.553, 26.168], [-4.303, -4.718, 21.406], [-4.299, -4.717, 19.679], [-2.856, -5.55, 19.169], [-5.746, -3.885, 22.67], [-5.747, -2.216, 23.93], [-5.747, -2.217, 25.664], [-4.302, -3.051, 26.169], [-5.747, -2.214, 21.41], [-5.745, -2.217, 19.685], [-4.3, -3.049, 19.176], [-2.857, -3.884, 22.67], [-2.858, -2.215, 23.93], [-2.857, -2.217, 25.665], [-1.412, -3.051, 26.169], [-2.858, -2.213, 21.407], [-2.855, -2.214, 19.678], [-1.411, -3.049, 19.176], [0.006, 0.128, 15.783], [-2.885, -3.253, 15.83], [0.006, -6.568, 15.794], [0.006, -3.685, 15.231], [-2.882, -6.993, 15.282], [-2.882, -0.372, 15.243], [0.001, -1.512, 13.138], [-2.888, -4.848, 13.138], [0.001, -8.184, 13.138], [0.001, -5.226, 12.573], [-2.888, -8.563, 12.573], [-2.888, -1.89, 12.573], [0.002, -3.023, 10.185], [-2.887, -6.36, 10.185], [0.002, -9.696, 10.185], [0.002, -6.738, 9.662], [0.002, -0.065, 9.662], [-2.887, -3.402, 9.662], [0.003, -4.535, 7.504], [-2.886, -7.871, 7.504], [-2.886, -1.199, 7.504], [0.003, -8.25, 7.0], [0.003, -1.577, 7.0], [-2.886, -4.913, 7.0]]}, "structure_after_dft": {"cell_A": [[-5.779, 0.0, 0.0], [2.889, -10.009, 0.0], [0.0, 0.0, 33.169]], "symbols": ["Mo", "N", "Si", "N", "N", "Si", "N", "Mo", "N", "Si", "N", "N", "Si", "N", "Mo", "N", "Si", "N", "N", "Si", "N", "Mo", "N", "Si", "N", "N", "Si", "N", "Mo", "N", "Si", "N", "N", "Si", "N", "Mo", "N", "Si", "N", "N", "Si", "N", "Mo", "N", "Si", "N", "N", "Si", "N", "Mo", "N", "Si", "N", "N", "Si", "N", "Sn", "Sn", "Sn", "Sn", "Sn", "Sn", "Sn", "Sn", "Sn", "Sn", "Sn", "Sn", "Sn", "Sn", "Sn", "Sn", "Sn", "Sn", "Sn", "Sn", "Sn", "Sn", "Sn", "Sn"], "positions_A": [[-4.31, -11.399, 22.669], [-4.31, -9.731, 23.913], [-4.31, -9.732, 25.648], [-2.866, -10.566, 26.144], [-4.31, -9.731, 21.424], [-4.31, -9.73, 19.691], [-2.865, -10.565, 19.198], [-5.754, -8.897, 22.669], [-5.755, -7.229, 23.912], [-5.755, -7.229, 25.647], [-4.31, -8.063, 26.143], [-5.754, -7.229, 21.423], [-5.754, -7.23, 19.69], [-4.309, -8.063, 19.195], [-7.199, -6.395, 22.668], [-7.199, -4.727, 23.913], [-7.2, -4.727, 25.648], [-5.755, -5.561, 26.144], [-7.199, -4.726, 21.424], [-7.199, -4.726, 19.69], [-5.754, -5.56, 19.198], [-1.42, -11.399, 22.669], [-1.421, -9.731, 23.913], [-1.421, -9.732, 25.648], [0.024, -10.566, 26.144], [-1.42, -9.731, 21.424], [-1.419, -9.73, 19.691], [0.025, -10.564, 19.195], [-2.865, -8.897, 22.668], [-2.865, -7.229, 23.912], [-2.866, -7.229, 25.647], [-1.421, -8.063, 26.143], [-2.865, -7.228, 21.422], [-2.864, -7.229, 19.688], [-1.42, -8.063, 19.195], [-4.31, -6.395, 22.668], [-4.31, -4.727, 23.913], [-4.31, -4.727, 25.648], [-2.866, -5.561, 26.143], [-4.309, -4.726, 21.424], [-4.308, -4.726, 19.69], [-2.864, -5.56, 19.192], [-5.754, -3.893, 22.668], [-5.755, -2.225, 23.913], [-5.755, -2.225, 25.648], [-4.31, -3.059, 26.144], [-5.754, -2.224, 21.425], [-5.754, -2.225, 19.692], [-4.309, -3.057, 19.197], [-2.865, -3.893, 22.669], [-2.865, -2.225, 23.913], [-2.866, -2.225, 25.648], [-1.421, -3.059, 26.144], [-2.865, -2.224, 21.425], [-2.864, -2.223, 19.691], [-1.42, -3.057, 19.197], [0.011, 0.071, 15.745], [-2.878, -3.29, 15.765], [0.013, -6.623, 15.765], [0.011, -3.758, 15.255], [-2.877, -7.073, 15.261], [-2.88, -0.422, 15.274], [0.001, -1.512, 13.138], [-2.888, -4.848, 13.138], [0.001, -8.184, 13.138], [0.001, -5.226, 12.544], [-2.888, -8.563, 12.544], [-2.888, -1.89, 12.544], [0.002, -3.023, 10.258], [-2.887, -6.36, 10.258], [0.002, -9.696, 10.258], [0.002, -6.738, 9.661], [0.002, -0.065, 9.661], [-2.887, -3.402, 9.661], [0.003, -4.535, 7.545], [-2.886, -7.871, 7.545], [-2.886, -1.199, 7.545], [0.003, -8.25, 7.007], [0.003, -1.577, 7.007], [-2.886, -4.913, 7.007]]}}, {"contact_thickness": "10 planes", "contact_strains": [0.0026, -0.0126], "area_A2": 57.84, "weight": 0.5, "values": {"electron_barrier_eV": 0.461, "hole_barrier_eV": 1.916, "work_function_of_slab_underside_eV": 4.263, "vacuum_level_change_on_adding_sheet_eV": -0.314, "rigid_work_of_separation_J_per_m2": 0.289, "spacing_between_outer_planes_A": 3.41}, "largest_force_eV_per_A": 0.023, "structure_from_learned_potential": {"cell_A": [[-5.779, 0.0, 0.0], [2.889, -10.009, 0.0], [0.0, 0.0, 35.985]], "symbols": ["Mo", "N", "Si", "N", "N", "Si", "N", "Mo", "N", "Si", "N", "N", "Si", "N", "Mo", "N", "Si", "N", "N", "Si", "N", "Mo", "N", "Si", "N", "N", "Si", "N", "Mo", "N", "Si", "N", "N", "Si", "N", "Mo", "N", "Si", "N", "N", "Si", "N", "Mo", "N", "Si", "N", "N", "Si", "N", "Mo", "N", "Si", "N", "N", "Si", "N", "Sn", "Sn", "Sn", "Sn", "Sn", "Sn", "Sn", "Sn", "Sn", "Sn", "Sn", "Sn", "Sn", "Sn", "Sn", "Sn", "Sn", "Sn", "Sn", "Sn", "Sn", "Sn", "Sn", "Sn", "Sn", "Sn", "Sn", "Sn", "Sn", "Sn"], "positions_A": [[-1.639, -7.66, 25.487], [-1.64, -5.991, 26.746], [-1.639, -5.992, 28.481], [-0.194, -6.826, 28.985], [-1.639, -5.991, 24.225], [-1.64, -5.989, 22.499], [-0.192, -6.824, 21.991], [-3.084, -5.157, 25.486], [-3.085, -3.489, 26.745], [-3.084, -3.49, 28.48], [-1.639, -4.323, 28.985], [-3.084, -3.488, 24.221], [-3.082, -3.488, 22.489], [-1.637, -4.323, 21.99], [-4.528, -2.656, 25.485], [-4.529, -0.987, 26.746], [-4.529, -0.988, 28.48], [-3.084, -1.822, 28.985], [-4.529, -0.986, 24.222], [-4.528, -0.986, 22.493], [-3.083, -1.82, 21.986], [1.25, -7.66, 25.487], [1.249, -5.991, 26.746], [1.25, -5.992, 28.481], [2.695, -6.826, 28.985], [1.249, -5.991, 24.225], [1.255, -5.989, 22.498], [2.697, -6.824, 21.99], [-0.194, -5.158, 25.487], [-0.195, -3.489, 26.745], [-0.195, -3.49, 28.48], [1.25, -4.323, 28.985], [-0.195, -3.489, 24.224], [-0.192, -3.489, 22.496], [1.251, -4.323, 21.991], [-1.64, -2.656, 25.485], [-1.64, -0.987, 26.746], [-1.64, -0.988, 28.48], [-0.194, -1.821, 28.984], [-1.64, -0.986, 24.223], [-1.638, -0.986, 22.496], [-0.194, -1.821, 21.989], [-3.084, -0.154, 25.486], [-3.085, 1.515, 26.746], [-3.084, 1.514, 28.481], [-1.639, 0.681, 28.985], [-3.085, 1.517, 24.224], [-3.081, 1.513, 22.497], [-1.637, 0.682, 21.99], [-0.194, -0.154, 25.486], [-0.195, 1.516, 26.746], [-0.195, 1.514, 28.481], [1.25, 0.68, 28.985], [-0.195, 1.517, 24.224], [-0.193, 1.517, 22.498], [1.251, 0.683, 21.986], [0.016, -0.061, 18.743], [-2.888, -3.32, 18.657], [-0.004, -6.677, 18.705], [0.001, -3.797, 18.021], [-2.888, -7.185, 18.009], [-2.875, -0.447, 17.988], [0.001, -1.512, 16.0], [-2.888, -4.848, 16.0], [0.001, -8.184, 16.0], [0.001, -5.226, 15.286], [-2.888, -8.563, 15.286], [-2.888, -1.89, 15.286], [0.002, -3.023, 13.153], [-2.887, -6.36, 13.153], [0.002, -9.696, 13.153], [0.002, -6.738, 12.479], [0.002, -0.065, 12.479], [-2.887, -3.402, 12.479], [0.003, -4.535, 10.278], [-2.886, -7.871, 10.278], [-2.886, -1.199, 10.278], [0.003, -8.25, 9.669], [0.003, -1.577, 9.669], [-2.886, -4.913, 9.669], [0.004, -6.046, 7.562], [-2.885, -9.383, 7.562], [-2.885, -2.71, 7.562], [0.004, -9.761, 7.0], [0.004, -3.089, 7.0], [-2.885, -6.425, 7.0]]}, "structure_after_dft": {"cell_A": [[-5.779, 0.0, 0.0], [2.889, -10.009, 0.0], [0.0, 0.0, 35.985]], "symbols": ["Mo", "N", "Si", "N", "N", "Si", "N", "Mo", "N", "Si", "N", "N", "Si", "N", "Mo", "N", "Si", "N", "N", "Si", "N", "Mo", "N", "Si", "N", "N", "Si", "N", "Mo", "N", "Si", "N", "N", "Si", "N", "Mo", "N", "Si", "N", "N", "Si", "N", "Mo", "N", "Si", "N", "N", "Si", "N", "Mo", "N", "Si", "N", "N", "Si", "N", "Sn", "Sn", "Sn", "Sn", "Sn", "Sn", "Sn", "Sn", "Sn", "Sn", "Sn", "Sn", "Sn", "Sn", "Sn", "Sn", "Sn", "Sn", "Sn", "Sn", "Sn", "Sn", "Sn", "Sn", "Sn", "Sn", "Sn", "Sn", "Sn", "Sn"], "positions_A": [[-1.647, -7.668, 25.499], [-1.647, -6.0, 26.742], [-1.648, -6.0, 28.477], [-0.203, -6.835, 28.973], [-1.647, -6.0, 24.255], [-1.647, -5.999, 22.522], [-0.202, -6.834, 22.03], [-3.092, -5.165, 25.498], [-3.092, -3.498, 26.741], [-3.092, -3.498, 28.476], [-1.648, -4.332, 28.972], [-3.091, -3.498, 24.252], [-3.091, -3.497, 22.517], [-1.645, -4.333, 22.026], [-4.536, -2.664, 25.497], [-4.537, -0.996, 26.741], [-4.537, -0.996, 28.476], [-3.092, -1.83, 28.972], [-4.536, -0.995, 24.253], [-4.536, -0.995, 22.519], [-3.091, -1.828, 22.024], [1.242, -7.668, 25.499], [1.242, -6.0, 26.742], [1.242, -6.0, 28.477], [2.686, -6.835, 28.973], [1.243, -6.0, 24.254], [1.245, -5.998, 22.521], [2.688, -6.833, 22.023], [-0.202, -5.166, 25.498], [-0.203, -3.498, 26.741], [-0.203, -3.498, 28.476], [1.242, -4.332, 28.972], [-0.202, -3.498, 24.253], [-0.201, -3.498, 22.518], [1.242, -4.332, 22.024], [-1.647, -2.664, 25.497], [-1.647, -0.996, 26.741], [-1.648, -0.996, 28.476], [-0.203, -1.83, 28.972], [-1.647, -0.995, 24.252], [-1.646, -0.994, 22.518], [-0.202, -1.83, 22.024], [-3.092, -0.162, 25.498], [-3.092, 1.506, 26.742], [-3.092, 1.506, 28.477], [-1.648, 0.672, 28.972], [-3.091, 1.507, 24.255], [-3.09, 1.506, 22.523], [-1.646, 0.674, 22.025], [-0.202, -0.161, 25.497], [-0.202, 1.506, 26.742], [-0.203, 1.506, 28.477], [1.242, 0.672, 28.973], [-0.202, 1.508, 24.254], [-0.202, 1.509, 22.52], [1.244, 0.675, 22.027], [0.01, 0.017, 18.632], [-2.883, -3.31, 18.62], [0.007, -6.618, 18.593], [0.008, -3.764, 17.972], [-2.88, -7.132, 17.975], [-2.878, -0.454, 17.962], [0.001, -1.512, 16.008], [-2.888, -4.848, 16.008], [0.001, -8.184, 16.008], [0.001, -5.226, 15.227], [-2.888, -8.563, 15.227], [-2.888, -1.89, 15.227], [0.002, -3.023, 13.138], [-2.887, -6.36, 13.138], [0.002, -9.696, 13.138], [0.002, -6.738, 12.462], [0.002, -0.065, 12.462], [-2.887, -3.402, 12.462], [0.003, -4.535, 10.356], [-2.886, -7.871, 10.356], [-2.886, -1.199, 10.356], [0.003, -8.25, 9.605], [0.003, -1.577, 9.605], [-2.886, -4.913, 9.605], [0.004, -6.046, 7.614], [-2.885, -9.383, 7.614], [-2.885, -2.71, 7.614], [0.004, -9.761, 6.965], [0.004, -3.089, 6.965], [-2.885, -6.425, 6.965]]}}], "run_times": ["starting structure from the learned potential PET-MAD, 2 runs (80 to 86 atoms): 52 to 59 s each on 16 vCPUs (AMD EPYC).", "r²SCAN+rVV10 relaxation in our DFT code, 2 runs (80 to 86 atoms): 371 to 731 s each on 16 vCPUs (AMD EPYC, Intel Xeon).", "r²SCAN+rVV10 single point in our DFT code, 2 runs (80 to 86 atoms): 111 to 152 s each on 60 vCPUs (Intel Xeon).", "r²SCAN+rVV10 single points on the whole and its two parts in our DFT code (80 atoms): 155 s on 16 vCPUs (AMD EPYC).", "r²SCAN+rVV10 single points on the whole and its two parts in our DFT code (86 atoms): 182 s on 16 vCPUs (Intel Xeon)."]}